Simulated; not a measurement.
{"formula": "Sc3ZrCu4", "space_group": "P4/mmm", "property": "a calculation that gave no result", "of": {"calculation": "magnetocrystalline anisotropy", "settings": {"functional": "r2SCAN", "self-consistent": false}}, "method": {"name": "magnetocrystalline anisotropy, for the crystal as relaxed in r²SCAN", "program": "dft"}, "notes": ["The remaining notes are on the crystal's structure and ground state.", "r²SCAN can give a metal moments that are too large, or that the real one lacks, and can choose the wrong order."], "caution": "The crystal's structure or ground state is in some doubt; see the notes after the results.", "structure": {"cell": {"a": 3.235, "c": 13.03}, "sites": [["Sc", "1a", 0, 0, 0], ["Sc", "2g", 0, 0, 0.2481], ["Zr", "1b", 0, 0, 0.5], ["Cu", "2h", 0.5, 0.5, 0.1237], ["Cu", "2h", 0.5, 0.5, 0.3717]], "relaxed_in": "r²SCAN", "starting_structure": "a calculated one from the Alexandria database"}, "ground_state": {"method": "r²SCAN", "program": "dft", "energy_above_hull_meV_per_atom": 17, "magnetic_order": "ferromagnetic", "kind_of_order_is_decided_in_this_method": false}, "notes_on_the_results": {"notes": ["The anisotropy is not settled, since the spins' response to spin–orbit coupling could not be solved.", "The remaining notes are on the crystal's structure and ground state.", "The magnetic order is undecided, since the lowest states are too close to rank with confidence."]}, "run_times": {"this_calculation": ["r²SCAN single point with force-theorem magnetic anisotropy, stopped by an error (8 atoms, 288 k-points, spin-polarised): 43 s on 16 vCPUs (Intel Xeon)."]}}